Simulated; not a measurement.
{"step": "MoCp(CO)(NO)* → MoCp(CO)* + NO*", "abbreviations": {"Cp": "cyclopentadienyl, C5H5"}, "face": "Mo(110)", "about": "Part of a network of reactions for the thermal atomic layer deposition of Mo on itself. The slab was cut from the crystal at rev-vdW-DF2's lattice (a = 3.149 Å), and is 6.7 Å thick, with its lowest 50% of atoms held. In rev-vdW-DF2's tests of this slab with Cl, CO and an adatom, a finer k-mesh than the energies' moved an energy of adsorption by up to 0.03 eV (1.5%), a wider cell (where the site was the same) by 0.02 eV (0.8%), and more held layers by 0.02 eV (0.9%), where the percentages are of those energies' mean size. ", "method": "Plane-wave PAW DFT in our DFT code. rev-vdW-DF2 made the structures and vibrations, from starts that learned potentials proposed, and r²SCAN+rVV10, optB88-vdW and RPBE are single points on those structures. optB88-vdW is close kin to rev-vdW-DF2, so their agreement shows little, and RPBE has no dispersion, so it binds large fragments too weakly. A star marks what is adsorbed. Each fragment is alone in its cell on a clean face, where a film that grows is crowded and rough. Energies are electronic, with no zero-point energy unless they say so. The slab is Mo100, with its lowest 50 atoms held, in a cell of 1.75 nm² by 25 Å, with a dipole correction. Its k-mesh is 2×2 shifted for structures and 3×3 for energies, which are extrapolated from a Gaussian smearing of 0.2 eV. Each energy had a search for lower electronic states. rev-vdW-DF2's also tested for a magnet, and the other methods have spin only where it found one. Wavenumbers are with the slab held still, so by the reduced mass the stretch of a bond to one of its atoms is too low, by up to about half where that atom is much the lighter. Reactants and products are each at their lowest found, and apart, from runs that aren't among those timed here. Atoms count as bonded within 1.22 times the sum of their covalent radii plus 0.1 Å, and hollows of different stacking aren't told apart.", "search": "The learned potential PET-MAD began 18 scans and 40 guesses with the bonds half made, and refined the lowest, which it also tried at 24 other places. Another learned potential climbed from 32 copies of the lowest tops. DFT tried 3 of the lowest paths, and a lower one may exist. Moves between sites and conformers are taken to be faster than the step. One calculator jumped between all these structures, which is the likely cause of any warning on its trajectory's energy.", "known_errors": ["Against 15 barriers of small molecules on Ru, Rh, Ir and NiAl, derived from measurements (three are those of functionals that match molecular beams, one of them RPBE), the mean absolute error was 0.41 eV (46% of the mean size) in rev-vdW-DF2, 0.50 (55%) in r²SCAN+rVV10, 0.35 (39%) in optB88-vdW and 0.16 (18%) in RPBE. On average rev-vdW-DF2 put the 7 from the gas 0.56 eV (77%) too low, the 5 splittings on the surface 0.29 eV (31%) too low and the 3 recombinations 0.28 eV (22%) too high. In rev-vdW-DF2, 29 differences between them of over 0.2 eV (0.87 on average) were 58% off, and 86% had the right sign. So rev-vdW-DF2 missed our pass mark (0.2 eV and 25%, with differences under 50% off and 85% right in sign). RPBE met it. Trends between faces are barely tested. No measured case had a halogen, a precursor or a large ligand, or was on Mo or a silicide.", "In all 26 whole reactions that were checked against tabulated enthalpies (of metal halides, carbonyls and RuO₄), all four methods put the way from the gaseous precursor to the film too far uphill, by a mean 1.6 to 1.9 eV a molecule (47% to 57% of the mean size). Their spread doesn't show this error, and how it's shared among the steps is unknown.", "A random 162 steps were searched again on PET-MAD alone, about three times as hard and from another seed. In rev-vdW-DF2 its top was over 0.1 eV lower (about 14% of a typical barrier) in 24, and that much higher in 11. Only 10 of the lower ones were converged saddles that lead to the products, and those were at most 0.5 eV lower.", "As a test of the program alone, VASP made r²SCAN+rVV10 single points on the same structures for 1099 steps of smaller fragments without spin. Its barriers differed from our DFT code's by a mean 0.004 eV (0.6% of their mean size), and by at most 0.03."], "outcome": "The top is a saddle that was converged on DFT's forces, with a negative curvature along its mode. DFT relaxations from its two sides gave the structures before and after it. Those could stop at 0.05 eV/Å, so either may be a shelf and no true minimum.", "top_above_the_reactants_eV": {"rev-vdW-DF2": 0.9, "r²SCAN+rVV10": 0.97, "optB88-vdW": 0.89, "RPBE": 0.82, "range": "0.15 eV, 17% of their mean size (0.08 eV without RPBE)"}, "reaction_energy_eV": {"rev-vdW-DF2": 0.44, "r²SCAN+rVV10": 0.4, "optB88-vdW": 0.59, "RPBE": 0.91, "range": "0.51 eV, 87% of their mean size (0.19 eV without RPBE)", "signs": "agree"}, "rates": {"about": "By transition-state theory, at kT/h over the highest in free energy of the top and the two sides, with no tunnelling, diffusion or count of equivalent paths. Where two fragments meet, a constant is per site, and is to be multiplied by both coverages. The adsorbate's atoms vibrate harmonically on a rigid slab, with imaginary modes and those under 50 cm⁻¹ raised to that, which understates the entropy of what is loosely bound.", "°C": [200, 300, 400], "forward": {"rev-vdW-DF2_zero_point_change_to_the_top_eV": -0.02, "rev-vdW-DF2_prefactor_over_the_top_at_300_°C_per_s": "8.0e+12", "log10_rate_constant_per_s": {"rev-vdW-DF2": [3.5, 5.2, 6.4], "r²SCAN+rVV10": [2.8, 4.6, 5.9], "optB88-vdW": [3.7, 5.3, 6.5], "RPBE": [4.4, 5.9, 7.0], "range": [1.6, 1.3, 1.1], "range_without_RPBE": [0.9, 0.7, 0.6]}}, "backward": {"rev-vdW-DF2_zero_point_change_to_the_top_eV": 0.15, "rev-vdW-DF2_prefactor_over_the_top_at_300_°C_per_s": "4.0e+13", "log10_rate_constant_per_s": {"rev-vdW-DF2": [7.1, 8.2, 9.0], "r²SCAN+rVV10": [6.0, 7.3, 8.2], "optB88-vdW": [8.8, 9.6, 10.2], "RPBE": [12.9, 13.0, 13.1], "range": [6.9, 5.7, 4.9], "range_without_RPBE": [2.8, 2.3, 2.0]}}}, "in_rev-vdW-DF2": {"apart": {"MoCp(CO)(NO)*": "Mo to 4 Mo; C to 3 Mo; O to 2 Mo (×2); N to 3 Mo", "MoCp(CO)*": "Mo to 4 Mo; C to 3 Mo (×2); C to 1 Mo (×2); C to 2 Mo (×2); O to 1 Mo", "NO*": "N to 3 Mo; O to 2 Mo"}, "along_the_path": {"before": {"eV_against_the_top_on_the_structures_mesh": -0.19, "parting_Mo1–O15_Å": 2.3, "bonded": "Mo to 4 Mo; C to 3 Mo; O to 2 Mo (×2); N to 3 Mo"}, "top": {"eV_against_the_top_on_the_structures_mesh": 0.0, "parting_Mo1–O15_Å": 3.14, "bonded": "Mo to 4 Mo; C to 3 Mo; O to 2 Mo; N to 3 Mo; O to 1 Mo"}, "after": {"eV_against_the_top_on_the_structures_mesh": -0.23, "parting_Mo1–O15_Å": 3.8, "bonded": "Mo to 4 Mo; C to 3 Mo; O to 2 Mo; N to 3 Mo; O to 1 Mo"}}, "at_the_top": {"bonds_to_the_slab_Å": {"Mo1–Mo(s)": [2.55, 2.64, 2.92, 3.17], "C12–Mo(s)": [2.19, 2.31, 2.35], "O13–Mo(s)": [2.16, 2.32], "N14–Mo(s)": [1.99, 2.07, 2.22], "O15–Mo(s)": [2.04]}, "own_bonds_Å": {"Mo1–C2": 2.35, "Mo1–C4": 2.36, "C2–C4": 1.43, "Mo1–C6": 2.37, "C4–C6": 1.43, "Mo1–C8": 2.34, "C6–C8": 1.43, "Mo1–C10": 2.33, "C2–C10": 1.43, "C8–C10": 1.43, "Mo1–C12": 2.02, "C12–O13": 1.35, "N14–O15": 1.43}, "bader_charge_e": -2.13, "bader_charges_e": {"Mo1": 0.81, "C2": -0.12, "C4": -0.12, "C6": -0.14, "C8": -0.14, "C10": -0.13, "C12": -0.2, "O13": -1.09, "N14": -0.72, "O15": -0.64}, "work_function_eV": {"clean": 4.84, "with_it": 4.5}, "d_band_centre_of_the_bonded_atoms_when_clean_eV": -0.2, "largest_move_of_a_slab_atom_Å": 0.14, "wavenumbers_cm-1": "104i 39 42 60 119 129 148 213 256 310 313 323 331 343 350 425 440 476 520 579 581 771 776 792 799 814 820 867 881 994 996 1045 1049 1100 1104 1244 1342 1346 1407 1410 3131 3134 3145 3146 3155", "structure_Å": "Mo1 0.00 0.00 2.08; C2 0.68 -0.64 4.23; H3 1.73 -0.60 4.51; C4 0.01 -1.76 3.65; H5 0.46 -2.73 3.43; C6 -1.35 -1.40 3.43; H7 -2.12 -2.05 3.04; C8 -1.52 -0.05 3.86; H9 -2.44 0.53 3.80; C10 -0.27 0.42 4.36; H11 -0.06 1.42 4.73; C12 1.93 0.14 1.51; O13 3.25 0.08 1.79; N14 -1.81 2.89 1.30; O15 -0.53 3.09 1.91; Mo(s) -1.21 -1.23 0.08; Mo(s) -2.10 1.32 0.10; Mo(s) 1.49 -1.34 -0.04; Mo(s) 0.67 1.44 0.08; Mo(s) 3.31 1.37 0.06; Mo(s) 4.26 -1.20 0.13; Mo(s) -3.10 3.98 0.10; Mo(s) -0.31 3.97 0.08"}}, "notes": ["Whatever has over nine atoms other than H is in a wider cell than the rest. Each energy is taken against its own cell's clean slab.", "In RPBE the top lies below the reactants or the products, so the barrier is only the rise to the higher of those."], "notes_on_the_results": {"doubts": ["MoCp(CO)* has a ring that lies on the slab, and holds its Mo by only one carbon, so it's well on the way to splitting."]}, "run_times": ["a search for a fragment's poses with the learned potential PET-MAD (115 atoms): 879 s on 16 vCPUs (AMD EPYC).", "a search for a step's saddles with the learned potential PET-MAD (115 atoms): 2,052 s on 16 vCPUs (AMD EPYC).", "rev-vdW-DF2 search for a saddle and its ends in our DFT code, with the learned potential PET-MAD choosing the steps (115 atoms): 4,532 s on 16 vCPUs (AMD EPYC).", "rev-vdW-DF2 relaxation of a slab in our DFT code (100 atoms): 112 s on 16 vCPUs (AMD EPYC).", "rev-vdW-DF2 single point on a slab in our DFT code, with a search for lower electronic states, 3 runs (100 to 115 atoms): 64 to 857 s each on 16 vCPUs (AMD EPYC).", "r²SCAN+rVV10 single point on a slab in our DFT code, with a search for lower electronic states, 2 runs (100 to 115 atoms): 253 to 436 s each on 16 vCPUs (AMD EPYC).", "optB88-vdW single point on a slab in our DFT code, with a search for lower electronic states, 2 runs (100 to 115 atoms): 78 to 176 s each on 16 vCPUs (AMD EPYC).", "RPBE single point on a slab in our DFT code, with a search for lower electronic states, 2 runs (100 to 115 atoms): 63 to 137 s each on 16 vCPUs (AMD EPYC).", "searches for saddles and their ends with a learned potential, and not DFT (115 atoms): 20 s on one shared H100.", "rev-vdW-DF2 force constants of an adsorbate by finite differences in our DFT code, 3 runs (115 atoms): 1,443 to 1,533 s each on 16 vCPUs (AMD EPYC)."]}